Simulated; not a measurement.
{"formula": "TiTaRh6", "space_group": "P4/mmm", "property": "orbital make-up of the electronic states", "method": {"name": "r²SCAN, with Löwdin's projections of the states", "program": "our DFT code", "known_error": "In our tests on 61 crystals, our DFT code and VASP agreed within 0.05 eV on a centre and 1 point on a share nine times in ten, but another choice of orbitals often changes a share by 10 to 60% of itself, and typically moves a centre by 0.1 eV, or by 0.3 for an early metal's d and 0.7 for a metal's p."}, "notes": ["Our DFT code projects the states on free atoms' orbitals, made orthogonal by Löwdin's method, and our own script averages over energy, so counts and shares are approximate.", "A shell's centre is the mean energy of the middle 80% of its filled states, over all its element's atoms, and its marks are the means around their 10% and 90% points. Its count includes its share of the bonds, so a formally empty shell has one too.", "Energies are from the Fermi level, and states are counted down to −12 eV, or −17 for Ti 3d and Ta 5d. A shell may have gaps between its marks, so its centre is a mean and needn't be a level. Weight in a distant band can pull a mark far out, and the centre too.", "Densities of states are of both spins, and are converged to about 5%, except beside narrow peaks and in dips. Those at the Fermi level are averaged over about 0.1 eV, so beside a steep edge they take in its tail.", "The rest of the states lies in shells that aren't named, such as most elements' outer s, or in no orbital, as between the atoms. Most metals' empty p shells aren't projected on, so their neighbours' counts and shares take in part of that weight.", "These states are calculated without spin–orbit coupling, which would split Ta 5d."], "structure": {"cell": {"a": 5.434, "c": 3.843}, "sites": [["Ti", "1a", 0, 0, 0], ["Ta", "1c", 0.5, 0.5, 0], ["Rh", "2f", 0, 0.5, 0], ["Rh", "4k", 0.249, 0.249, 0.5]], "relaxed_in": "r²SCAN", "starting_structure": "a calculated one from the Alexandria database"}, "values": {"filled_shells": {"Ti 3d": {"electrons_per_atom": 2.7, "centre_eV": -2.38, "lower_mark_eV": -4.9, "upper_mark_eV": -0.4}, "Ta 5d": {"electrons_per_atom": 3.7, "centre_eV": -3.24, "lower_mark_eV": -5.3, "upper_mark_eV": -0.7}, "Rh 4d": {"electrons_per_atom": 8.2, "centre_eV": -2.93, "lower_mark_eV": -5.1, "upper_mark_eV": -0.9}}, "states_at_the_fermi_level_per_eV_per_atom": 0.56, "mean_states_per_eV_per_atom_in_ranges_from_the_fermi_level": {"−1.5 to 0 eV": 1.17, "−0.3 to 0 eV": 0.67, "0 to 0.3 eV": 0.55, "0 to 1.5 eV": 0.45}, "shares_at_the_fermi_level_percent": {"Rh 4d": 69, "Ti 3d": 8, "Ta 5d": 7, "the rest": 15}, "states_at_the_fermi_level_per_eV_per_atom_of_its_element": {"Ti 3d": 0.38, "Ta 5d": 0.31, "Rh 4d": 0.52}}, "ground_state": {"method": "r²SCAN", "program": "our DFT code", "energy_above_hull_meV_per_atom": 0, "magnetic_order": "none"}, "notes_on_the_results": {"notes": ["Within 1.5 eV of the Fermi level the density of states, per eV and atom and averaged over about 0.1 eV, is highest (1.75) at −1.30 eV. Within 1.5 eV of the Fermi level it is lowest (0.17) at +1.25 eV."]}, "run_times": {"this_property": ["Our DFT code, r²SCAN single point with density of states (8 atoms, 441 k-points, 2,448-point k-mesh for the density of states): 54 s on 4 vCPUs (AMD EPYC)."]}}